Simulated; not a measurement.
{"formula": "Na2S", "space_group": "Fm-3m", "property": "doping limits", "method": {"name": "r²SCAN supercells of the charged native defects, at one k-point, corrected for their size, and set against HSE06's band edges", "program": "VASP 6.6.1, with our DFT code for the band edges and the permittivity, and pydefect 0.10.1 for the correction", "known_error": "Where two crystals' limits differed by 0.75 eV or more, the one with the lower value had reached the higher measured carrier density in 26 of 26 p-type pairs, mostly against three oxides, and 36 of 47 n-type ones, and in wide gaps the limits can be too hopeful by 0.7 eV or more."}, "notes": ["The limits are from vacancies of Na and S; interstitial Na and S; the antisites S on Na and Na on S. Net charges are in brackets, with any spin. With its electrons paired, each is taken at its usual charges, or, if it has none, at growing charges of both signs, up to one that is too great for it, and beyond 4 only as far as its ions' full charges lead. Unpaired electrons are tried where one of those states has a level for them. A listed state needn't be the defect's stable one anywhere in the gap, and at a high charge may include carriers that the host traps beside it. The supercell has 48 atoms, and its images lie 11.3 Å apart. There, at one mean-value k-point, away from Γ, VASP relaxed 33 defect structures with PBEsol, and then, with r²SCAN, each defect's best at each charge that it held. A relaxation stops, often at its first step in the second functional, once it is predicted to gain under 4 meV more in the first or 8 meV in the second, and that gain is counted. One that runs out of steps may have up to 50 meV left. The size correction (after Kumagai and Oba) uses a static permittivity of 6.2.", "A limit is the Fermi level at which the first of these native defects costs nothing, and says nothing of whether a dopant dissolves or is shallow.", "The remaining notes are on the crystal's structure and ground state.", "The gap in r²SCAN is typically 20 to 30% too narrow, by our tests."], "caution": "The crystal's structure or ground state is in some doubt; see the notes after the results.", "values": {"host_band_gap_eV": 3.53, "p_type_limit_above_valence_band_eV": 0.5, "n_type_limit_below_conduction_band_eV": -0.65, "growth_for_these_limits": "the best for each doping"}, "structure": {"cell": {"a": 6.509}, "sites": [["Na", "8c", 0.25, 0.25, 0.25], ["S", "4a", 0, 0, 0]], "relaxed_in": "r²SCAN", "starting_structure": "a measured one from the Crystallography Open Database"}, "ground_state": {"method": "r²SCAN", "program": "our DFT code", "energy_above_hull_meV_per_atom": 0, "magnetic_order": "none"}, "notes_on_the_results": {"notes": ["Aligned by the mean electrostatic potential, HSE06's valence-band top lies 0.42 eV below r²SCAN's, and its conduction-band bottom level with r²SCAN's, whose gap is 3.11 eV with the supercell's settings. The chemical potentials are bounded by the crystal's competing phases, calculated in our DFT code with r²SCAN at 0 K. Any lower form of its own formula is ignored.", "p-type limit: 0.50 eV, counted from the valence-band top into the gap. With the Fermi level there, interstitial Na (+) costs nothing. This is in the growth that favours p-type doping most, with chemical potentials, counted from the elements at 0 K, of −1.81 eV for Na and −0.21 eV for S, in equilibrium with solid Na₂S₂ from the Materials Project.", "In that growth, with the Fermi level at the valence-band top, the formation energies, in the order in which the donors would pin it, are −0.50 eV for interstitial Na (+), 0.37 eV for the S vacancy (2+), 0.58 eV for S on Na (2+, spin 1/2), 0.90 eV for Na on S (3+), 1.06 eV for S on Na (3+), 2.46 eV for S on Na (4+, spin 1/2), 0.72 eV for S on Na (+), 1.82 eV for Na on S (2+, spin 1/2), 1.82 eV for the S vacancy (+, spin 1/2) and 4.61 eV for Na on S (+). Where a defect costs more at a greater charge, by these energies it never takes that charge with the Fermi level in the gap. Interstitial Na (+) has 8 Na at 2.97 Å and 6 S at 3.13 Å.", "n-type limit: −0.65 eV, counted from the conduction-band bottom into the gap, and so inside the band. Only with the Fermi level there would the Na vacancy (−) cost nothing. In a gap this wide, the error in that edge leaves it open whether n-type doping is hindered. This is in the growth that favours n-type doping most, with chemical potentials, counted from the elements at 0 K, of 0.00 eV for Na and −3.82 eV for S, in equilibrium with elemental Na.", "In that growth, with the Fermi level at the conduction-band bottom, the formation energies, in the order in which the acceptors would pin it, are 0.65 eV for the Na vacancy (−), 3.14 eV for interstitial S (2−), 6.16 eV for S on Na (3−), 5.66 eV for S on Na (2−, spin 1/2), 3.23 eV for Na on S (−, spin 1), 3.97 eV for interstitial S (−, spin 1/2) and 5.03 eV for S on Na (−). Where a defect costs more at a greater charge, by these energies it never takes that charge with the Fermi level in the gap. Around the Na vacancy (−), its 4 nearest S (at first 2.82 Å away) move about 0.2 Å outwards, and its 6 nearest Na (at first 3.25 Å away) move about 0.25 Å inwards.", "HSE06 often falls short in a gap this wide. DD-RSH-CAM, a hybrid whose exact exchange follows the crystal's screening in r²SCAN, puts the band edges 4.9 eV apart, by our DFT code and without spin–orbit coupling. With its edges in place of HSE06's, the same defects would give a p-type limit of 1.46 eV and an n-type limit of −0.20 eV. In our tests on four oxides and nitrides, published n-type limits lay within about 0.2 eV of DD-RSH-CAM's, and three p-type ones between the two hybrids'.", "The S vacancy (2−), the S vacancy (−), Na on S (3−) and Na on S (2−) are left out, since each doesn't hold that charge here, and gives electrons to the conduction band or to distant atoms.", "The remaining notes are on the crystal's structure and ground state.", "Learned potentials relaxed some other structures of this formula and put them higher, and DFT didn't calculate them, so one may still be lower."]}, "run_times": {"this_property": ["Our DFT code, r²SCAN single point (3 atoms, 5×5×5 k-mesh): 5 s on 4 vCPUs (AMD EPYC).", "Our DFT code, HSE06 single point with band energies (3 atoms, 4×4×4 k-mesh, bands at 1 k-point): 8 s on 16 vCPUs (AMD EPYC).", "Our DFT code, r²SCAN single point with band energies (3 atoms, 7×7×7 k-mesh, bands at 4 k-points): 5 s on 4 vCPUs (AMD EPYC).", "Our DFT code, r²SCAN DFPT Γ-point phonons, permittivity and Born charges with their ground state (3 atoms, 5×5×5 k-mesh, further k-points of its own for the field's response): 16 s on 4 vCPUs (Intel Xeon).", "pydefect, finite-size charge corrections, 51 runs: 2 to 4 s each on 4 vCPUs, summing to 2.5 min.", "Our DFT code, r²SCAN DFPT permittivity and Born charges with their ground state (3 atoms, 5×5×5 k-mesh, further k-points of its own for the field's response): 9 s on 4 vCPUs (AMD EPYC).", "Our DFT code, RPA@r²SCAN dielectric matrix at one q-point with its ground state (3 atoms, 2×2×2 k-mesh, 619 empty bands, 150 eV screening cutoff): 5 s on 4 vCPUs (AMD EPYC).", "Our DFT code, DD-RSH-CAM single point (3 atoms, 4×4×4 k-mesh): 5 s on 16 vCPUs (AMD EPYC).", "Our DFT code, DD-RSH-CAM's screened stand-in single point with band energies (3 atoms, 4×4×4 k-mesh, bands at 1 k-point): 6 s on 16 vCPUs (AMD EPYC).", "Its runs, timed or not, include those on the perfect crystal, and any on an element, but not those behind its hull of competing phases."]}}